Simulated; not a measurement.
{"series": "The ions of MCp(NH3), in the gas", "what_changes": "the central atom, M", "about": "These values are gathered from the members' own records, and the series may have further members that aren't given here. A pair of members is compared in the methods that have both. The methods disagree on it if two put it in opposite orders, each by more than any stated margin, and it's otherwise too close to tell if one is within that margin. Signs are counted likewise. A percentage is null where the mean size is within the margin. Agreement between methods doesn't show that they're right.", "quantities": [{"quantity": "the vertical ionisation energy, in eV", "methods_and_checks": ["Single points in PySCF, in a triple-zeta basis with diffuse functions (quadruple zeta for CCSD(T)), on ωB97X-D3(BJ) structures, with a shared spin–orbit shift and, unless the value is vertical, zero-point energy. A member may never have been made. The check that follows covers only the members that are marked as within it. On 24 measured vertical ionisation energies of transition metals' compounds (d⁰ and d¹⁰ halides and oxides, metallocenes and two carbonyls), ωB97M-V is off by a mean of 0.22 eV (2.3%), which passes the limit of 5% that was set beforehand, as do its trends."], "members": [{"member": "CoCp(NH3)", "ωB97M-V": 5.74, "PBE0-D3(BJ)": 5.65, "r²SCAN-D4": 5.82, "B2GP-PLYP-D3(BJ)": 6.14, "CCSD(T)": 5.86}, {"member": "RhCp(NH3)", "ωB97M-V": 5.93, "PBE0-D3(BJ)": 5.93, "r²SCAN-D4": 5.94, "B2GP-PLYP-D3(BJ)": 5.88, "CCSD(T)": 5.9}, {"member": "IrCp(NH3)", "ωB97M-V": 5.74, "PBE0-D3(BJ)": 5.73, "r²SCAN-D4": 5.75, "B2GP-PLYP-D3(BJ)": 5.69, "CCSD(T)": 5.69}, {"member": "CuCp(NH3)", "ωB97M-V": 6.85, "PBE0-D3(BJ)": 6.72, "r²SCAN-D4": 6.61, "B2GP-PLYP-D3(BJ)": 6.84, "CCSD(T)": 6.96}], "agreement": {"margin": 0.05, "all methods": {"on_each_member's_sign": {"agree": 4, "disagree": 0}, "on_each_pair's_order": {"agree": 4, "disagree": 2}}, "PBE0-D3(BJ) against ωB97M-V": {"on_each_member's_sign": {"agree": 4, "disagree": 0}, "on_each_pair's_order": {"agree": 5, "disagree": 0, "too_close_to_tell": 1}, "mean_difference": -0.0575, "mean_absolute_difference_as_percent_of_the_mean_size": 0.9, "mean_absolute_difference_in_changes_between_members_as_percent_of_their_mean_size": 13.4}, "r²SCAN-D4 against ωB97M-V": {"on_each_member's_sign": {"agree": 4, "disagree": 0}, "on_each_pair's_order": {"agree": 5, "disagree": 0, "too_close_to_tell": 1}, "mean_difference": -0.035, "mean_absolute_difference_as_percent_of_the_mean_size": 1.4, "mean_absolute_difference_in_changes_between_members_as_percent_of_their_mean_size": 27.3}, "B2GP-PLYP-D3(BJ) against ωB97M-V": {"on_each_member's_sign": {"agree": 4, "disagree": 0}, "on_each_pair's_order": {"agree": 4, "disagree": 1, "too_close_to_tell": 1}, "mean_difference": 0.0725, "mean_absolute_difference_as_percent_of_the_mean_size": 2.1, "mean_absolute_difference_in_changes_between_members_as_percent_of_their_mean_size": 39.5}, "CCSD(T) against ωB97M-V": {"on_each_member's_sign": {"agree": 4, "disagree": 0}, "on_each_pair's_order": {"agree": 4, "disagree": 0, "too_close_to_tell": 2}, "mean_difference": 0.0375, "mean_absolute_difference_as_percent_of_the_mean_size": 1.3, "mean_absolute_difference_in_changes_between_members_as_percent_of_their_mean_size": 18.5}}}, {"quantity": "the adiabatic ionisation energy, in eV", "methods_and_checks": ["Single points in PySCF, in a triple-zeta basis with diffuse functions (quadruple zeta for CCSD(T)), on ωB97X-D3(BJ) structures, with a shared spin–orbit shift and, unless the value is vertical, zero-point energy. A member may never have been made. Each ion has the lowest form that any start reached. Other isomers weren't searched for, and may lie lower. The check that follows covers only the members that are marked as within it. On 23 measured adiabatic ionisation energies of transition metals' compounds (small oxides, carbonyls, Cp compounds and three monofluorides), ωB97M-V is off by a mean of 0.22 eV (2.9%), which passes the limit of 5% that was set beforehand, as do its trends."], "members": [{"member": "CoCp(NH3)", "ωB97M-V": 5.77, "PBE0-D3(BJ)": 5.66, "r²SCAN-D4": 5.83, "B2GP-PLYP-D3(BJ)": 6.15, "CCSD(T)": 5.91}, {"member": "RhCp(NH3)", "ωB97M-V": 5.7, "PBE0-D3(BJ)": 5.67, "r²SCAN-D4": 5.69, "B2GP-PLYP-D3(BJ)": 5.58, "CCSD(T)": 5.67}, {"member": "IrCp(NH3)", "ωB97M-V": 5.62, "PBE0-D3(BJ)": 5.62, "r²SCAN-D4": 5.73, "B2GP-PLYP-D3(BJ)": 5.59, "CCSD(T)": 5.67}, {"member": "CuCp(NH3)", "ωB97M-V": 6.73, "PBE0-D3(BJ)": 6.62, "r²SCAN-D4": 6.51, "B2GP-PLYP-D3(BJ)": 6.76, "CCSD(T)": 6.84}], "agreement": {"margin": 0.05, "all methods": {"on_each_member's_sign": {"agree": 4, "disagree": 0}, "on_each_pair's_order": {"agree": 3, "disagree": 0, "too_close_to_tell": 3}}, "PBE0-D3(BJ) against ωB97M-V": {"on_each_member's_sign": {"agree": 4, "disagree": 0}, "on_each_pair's_order": {"agree": 3, "disagree": 0, "too_close_to_tell": 3}, "mean_difference": -0.0625, "mean_absolute_difference_as_percent_of_the_mean_size": 1.0, "mean_absolute_difference_in_changes_between_members_as_percent_of_their_mean_size": 12.1}, "r²SCAN-D4 against ωB97M-V": {"on_each_member's_sign": {"agree": 4, "disagree": 0}, "on_each_pair's_order": {"agree": 5, "disagree": 0, "too_close_to_tell": 1}, "mean_difference": -0.015, "mean_absolute_difference_as_percent_of_the_mean_size": 1.7, "mean_absolute_difference_in_changes_between_members_as_percent_of_their_mean_size": 31.2}, "B2GP-PLYP-D3(BJ) against ωB97M-V": {"on_each_member's_sign": {"agree": 4, "disagree": 0}, "on_each_pair's_order": {"agree": 5, "disagree": 0, "too_close_to_tell": 1}, "mean_difference": 0.065, "mean_absolute_difference_as_percent_of_the_mean_size": 2.4, "mean_absolute_difference_in_changes_between_members_as_percent_of_their_mean_size": 45.9}, "CCSD(T) against ωB97M-V": {"on_each_member's_sign": {"agree": 4, "disagree": 0}, "on_each_pair's_order": {"agree": 5, "disagree": 0, "too_close_to_tell": 1}, "mean_difference": 0.0675, "mean_absolute_difference_as_percent_of_the_mean_size": 1.4, "mean_absolute_difference_in_changes_between_members_as_percent_of_their_mean_size": 16.8}}}, {"quantity": "the adiabatic electron affinity, in eV", "methods_and_checks": ["Single points in PySCF, in a triple-zeta basis with diffuse functions (quadruple zeta for CCSD(T)), on ωB97X-D3(BJ) structures, with a shared spin–orbit shift and, unless the value is vertical, zero-point energy. A member may never have been made. Each ion has the lowest form that any start reached. Other isomers weren't searched for, and may lie lower. The check that follows covers only the members that are marked as within it. On 36 measured adiabatic electron affinities of transition metals' compounds (mostly oxides and carbonyls, with only two halides), ωB97M-V is off by a mean of 0.20 eV (9.8%), which passes the limit of 12% that was set beforehand, as do its trends."], "members": [{"member": "CoCp(NH3)", "note": "CoCp(NH3)⁻ has 1 stretched or broken Co–N bond (5.40 Å). Without the long bond, its pieces are C5H5Co (Hirshfeld charge -0.96) and NH3 (Hirshfeld charge -0.04). So this value isn't comparable with an intact ion's. In ωB97M-V the anion lies above the neutral and a free electron, so it's at best metastable. CoCp(NH3)⁻ keeps 1 imaginary mode, of up to 79i cm⁻¹, which pushing the atoms that way didn't remove.", "ωB97M-V": -0.5, "PBE0-D3(BJ)": -0.41, "r²SCAN-D4": -0.39, "B2GP-PLYP-D3(BJ)": -0.52, "CCSD(T)": -0.6}, {"member": "RhCp(NH3)", "note": "RhCp(NH3)⁻ has 1 stretched or broken Rh–C bond (3.05 Å). So this value isn't comparable with an intact ion's. In ωB97M-V the anion lies above the neutral and a free electron, so it's at best metastable. In the reference determinant of CCSD(T), RhCp(NH3)⁻ is a mixture of spins (⟨S²⟩ is 1.45, against 0.75 for a pure doublet), which makes CCSD(T) less sure.", "ωB97M-V": -0.03, "PBE0-D3(BJ)": 0.05, "r²SCAN-D4": 0.14, "B2GP-PLYP-D3(BJ)": 0.15, "CCSD(T)": -0.03}, {"member": "IrCp(NH3)", "note": "IrCp(NH3)⁻ has 1 stretched or broken Ir–C bond (3.09 Å). So this value isn't comparable with an intact ion's. In the reference determinant of B2GP-PLYP-D3(BJ), IrCp(NH3)⁻ is a mixture of spins (⟨S²⟩ is 1.20, against 0.75 for a pure doublet), which makes B2GP-PLYP-D3(BJ) less sure.", "ωB97M-V": 0.15, "PBE0-D3(BJ)": 0.23, "r²SCAN-D4": 0.32, "B2GP-PLYP-D3(BJ)": 0.14, "CCSD(T)": 0.35}, {"member": "CuCp(NH3)", "note": "CuCp(NH3)⁻ holds its electron so weakly that more diffuse functions might bind it markedly more.", "ωB97M-V": 0.02, "PBE0-D3(BJ)": 0.25, "r²SCAN-D4": 0.25, "B2GP-PLYP-D3(BJ)": 0.15, "CCSD(T)": 0.19}], "agreement": {"margin": 0.05, "all methods": {"on_each_member's_sign": {"agree": 2, "disagree": 0, "too_close_to_tell": 2}, "on_each_pair's_order": {"agree": 3, "disagree": 0, "too_close_to_tell": 3}}, "PBE0-D3(BJ) against ωB97M-V": {"on_each_member's_sign": {"agree": 2, "disagree": 0, "too_close_to_tell": 2}, "on_each_pair's_order": {"agree": 4, "disagree": 0, "too_close_to_tell": 2}, "mean_difference": 0.12, "mean_absolute_difference_as_percent_of_the_mean_size": 68.6, "mean_absolute_difference_in_changes_between_members_as_percent_of_their_mean_size": 23.0}, "r²SCAN-D4 against ωB97M-V": {"on_each_member's_sign": {"agree": 2, "disagree": 0, "too_close_to_tell": 2}, "on_each_pair's_order": {"agree": 5, "disagree": 0, "too_close_to_tell": 1}, "mean_difference": 0.17, "mean_absolute_difference_as_percent_of_the_mean_size": 97.1, "mean_absolute_difference_in_changes_between_members_as_percent_of_their_mean_size": 18.0}, "B2GP-PLYP-D3(BJ) against ωB97M-V": {"on_each_member's_sign": {"agree": 2, "disagree": 0, "too_close_to_tell": 2}, "on_each_pair's_order": {"agree": 3, "disagree": 0, "too_close_to_tell": 3}, "mean_difference": 0.07, "mean_absolute_difference_as_percent_of_the_mean_size": 48.6, "mean_absolute_difference_in_changes_between_members_as_percent_of_their_mean_size": 37.0}, "CCSD(T) against ωB97M-V": {"on_each_member's_sign": {"agree": 2, "disagree": 0, "too_close_to_tell": 2}, "on_each_pair's_order": {"agree": 5, "disagree": 0, "too_close_to_tell": 1}, "mean_difference": 0.0675, "mean_absolute_difference_as_percent_of_the_mean_size": 67.1, "mean_absolute_difference_in_changes_between_members_as_percent_of_their_mean_size": 53.5}}}, {"quantity": "the peak of the total cross section for ionisation by electrons, in Å²", "methods_and_checks": ["The binary-encounter-Bethe (BEB) model, on PySCF's Hartree–Fock orbitals with its threshold moved to DFT's ionisation energy, or on G₀W₀'s levels from ωB97X-D3(BJ). Both have core potentials beyond Ne. On 1 measured peak cross section of a transition metal's compound, BEB on Hartree–Fock's levels is off by 0.30 Å² (2.0%), but that is too few to judge."], "members": [{"member": "CoCp(NH3)", "BEB on Hartree–Fock's levels": 18.4, "BEB on G₀W₀'s levels": 22.0}, {"member": "RhCp(NH3)", "BEB on Hartree–Fock's levels": 21.4, "BEB on G₀W₀'s levels": 26.0}, {"member": "IrCp(NH3)", "BEB on Hartree–Fock's levels": 22.4, "BEB on G₀W₀'s levels": 27.1}, {"member": "CuCp(NH3)", "BEB on Hartree–Fock's levels": 17.7, "BEB on G₀W₀'s levels": 20.5}], "agreement": {"BEB on G₀W₀'s levels against BEB on Hartree–Fock's levels": {"on_each_member's_sign": {"agree": 4, "disagree": 0}, "on_each_pair's_order": {"agree": 6, "disagree": 0}, "mean_difference": 3.93, "mean_absolute_difference_as_percent_of_the_mean_size": 19.6, "mean_absolute_difference_in_changes_between_members_as_percent_of_their_mean_size": 39.2}}}, {"quantity": "the mean static electronic polarisability, in Å³", "methods_and_checks": ["ωB97M-V without its VV10 term, in PySCF, with all electrons in x2c-TZVPPall and diffuse functions. The polarisability is the electronic part alone, from the dipole in small static fields. The check that follows covers only the members that are marked as within it. On 16 measured polarisabilities (of hydrides, halides, three metallocenes and OsO4), ωB97M-V is off by a mean of 0.31 Å³ (3.6%), which passes the limit of 6% that was set beforehand, as do its trends."], "members": [{"member": "CoCp(NH3)", "ωB97M-V": 13.9}, {"member": "RhCp(NH3)", "ωB97M-V": 15.4}, {"member": "IrCp(NH3)", "ωB97M-V": 16.1}, {"member": "CuCp(NH3)", "ωB97M-V": 13.4}]}]}